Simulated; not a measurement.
{"material": "Gd₃Si₅ on GaAs(001)", "family": "semiconductors under one contact", "design": {"semiconductor": "GaAs", "face": "(001)", "contact": "Gd3Si5"}, "name": "Gd₃Si₅ on GaAs(001)", "semiconductor": "GaAs", "semiconductor_face": "(001)", "contact": "Gd3Si5", "contact_structure": "AlB₂ type with ordered vacancies", "contact_space_group": "P-62m", "spin": "none, so any magnetic order is left out", "terminating_element": null, "segregated_element": null, "method": "Periodic cells of alternating semiconductor and contact, each with two interfaces and its own orientation of the contact, which takes the strain. The learned potential PET-MAD chose each cell's endings and arrangement. Our DFT code then relaxed all but the semiconductor's middle in r²SCAN (PAW, 480 eV). A barrier joins r²SCAN's Fermi level to the bulk's HSE06 band edges through the electrostatic potential in that middle, with spin–orbit coupling in the valence edge. It and the interface energy are means of the cell's two interfaces. The interface energy is against the bulk semiconductor and the strained contact, whose strain energy is the learned potential's, at the chemical potentials given, which are in the middle of any range that is left free, and against the pure element for any added atoms. That with no reservoir has each cell at the potentials that favour it least, of those that the two crystals allow. A relaxation has settled once its forces are under 0.12 eV/Å and the next step promises under 0.03 eV, or once they are under 0.35 eV/Å and two steps have gained under 0.03 eV.", "check_against_measurements": {"summary": "The calculated electron barriers were compared with 84 published values, for cleanly laid metals and a few silicides on 16 semiconductors, and their difference between two semiconductors under one contact was 0.42 eV off (root mean square), or 0.38 eV without two partly finished cases. Diamond, SiC, GaN and ZnO were then set aside, as their barriers had been 0.6 to 1.2 eV off in separate checks of changing the contact, and on the other eleven it was 0.30 eV off, against 0.58 eV for predicting none, with barriers that were 0.16 eV too low on average, and nearly 0.4 eV on ZnS, ZnTe and CdTe. The difference between two contacts on one III–V crystal was worse than predicting none, and so was that between two nitrides or other such compounds on Si or Ge. On Ge, counting a later comparison, six of the seven contacts that were calculated under 0.35 eV measure 0.49 to 0.60. The ordered alloys, InAs, GaSb, AlSb, AlP, BP, BAs, BeTe, CdSe, the polar faces of CdS, compound contacts on any of these but Si and Ge, hole barriers, interface energies and the effect of changing the face are unchecked.", "properties": {"electron barrier": {"bar": "missed, with an error in a change of 0.42 eV, against a bar of 0.40 and 1.50 for predicting no change, once two partly finished cases are counted", "least_change_taken_as_resolved": "0.45 eV"}}, "failed": {"a barrier's change between two contacts on one III–V crystal": "an error in a change of 0.22 eV, against a bar of 0.40 and 0.17 for predicting no change", "a barrier's change between two nitrides or other such compounds on Si or Ge": "an error in a change of 0.36 eV, against a bar of 0.40 and 0.26 for predicting no change"}}, "known_limit": "Where our DFT code holds a lanthanide's 4f shell in the core, it uses pslibrary's PAW files with an added f projector. That projector was set by agreement with VASP, so a repeat in VASP isn't wholly independent.", "notes": ["arsenic's chemical potential is against its layers as r²SCAN relaxed them, which lie much further apart than in grey arsenic", "the 4f electrons of Gd are held in the core, as for a trivalent atom", "every interface is clean and at 0 K; the search lets the outer 3 to 4 Å of each crystal mix, which for a reactive metal can take up most or all of the contact, as that may be only 11 Å thick", "the search is short and can miss the lowest arrangement, and the barriers have no image lowering or band bending", "the k-mesh is shifted to leave out the zone's centre, so states at a band's very edge aren't sampled; a negative barrier means that the Fermi level lies in the band, and its size is rough", "VASP supplied the band edges' small steps from the k-mesh to the true extrema, and the spin–orbit shift", "the learned potential was given Y in place of Gd"], "caution": "Some of these results are doubtful; see the notes after them.", "electron_barrier_eV": 0.17, "hole_barrier_eV": 1.06, "hse06_band_gap_eV": 1.23, "interface_energy_J_per_m2": -0.2, "interface_energy_with_no_reservoir_J_per_m2": 0.7, "values_are": "means over the cells", "cells_without_a_result": 0, "barrier_standard_error_eV": 0.11, "barrier_standard_error_is": "from the difference between a cell's two interfaces", "chemical_potentials_against_the_elements_eV": {"Ga": -0.45, "As": -0.45, "Gd": -0.98, "Si": -0.59}, "cells": [{"contact_face": "(11-20)", "contact_strains_percent": [3.7, -4.1], "area_angstrom2": 96.5, "formula": "As54Ga48Gd32Si38", "electron_barrier_eV": 0.18, "hole_barrier_eV": 1.04, "interface_energy_J_per_m2": -0.4, "rough_electron_barriers_at_the_semiconductors_upper_and_lower_faces_from_the_field_in_its_middle_eV": [0.43, -0.07], "k_mesh": [4, 2, 1], "largest_force_eV_per_angstrom": 0.039, "relaxation_settled": true, "thickest_mixed_layer_angstrom": 2.3, "contact_atoms": 70, "contact_atoms_over_3.6_angstrom_from_the_semiconductors": 50, "structure_from_the_learned_potential": {"lattice_angstrom": [[8.019, 0.0, 0.0], [0.0, 12.029, 0.0], [-2.006, -0.133, 39.374]], "species": ["Si", "Si", "Si", "Si", "Si", "Si", "Si", "Si", "Gd", "Gd", "Gd", "Gd", "Gd", "Gd", "As", "As", "As", "As", "As", "As", "Ga", "Ga", "Ga", "Ga", "Ga", "Ga", "As", "As", "As", "As", "As", "As", "Ga", "Ga", "Ga", "Ga", "Ga", "Ga", "As", "As", "As", "As", "As", "As", "Ga", "Ga", "Ga", "Ga", "Ga", "Ga", "As", "As", "As", "As", "As", "As", "Ga", "Ga", "Ga", "Ga", "Ga", "Ga", "As", "As", "As", "As", "As", "As", "Ga", "Ga", "Ga", "Ga", "Ga", "Ga", "As", "As", "As", "As", "As", "As", "Ga", "Ga", "Ga", "Ga", "Ga", "Ga", "As", "As", "As", "As", "As", "As", "Ga", "Ga", "Ga", "Ga", "Ga", "Ga", "As", "As", "As", "As", "As", "As", "Gd", "Gd", "Ga", "Ga", "Ga", "Ga", "Ga", "Ga", "As", "As", "As", "As", "As", "As", "Gd", "Gd", "Gd", "Gd", "Gd", "Gd", "Si", "Si", "Si", "Si", "Si", "Si", "Si", "Si", "Si", "Si", "Gd", "Gd", "Gd", "Gd", "Gd", "Gd", "Si", "Si", "Si", "Si", "Si", "Si", "Si", "Si", "Si", "Si", "Gd", "Gd", "Gd", "Gd", "Gd", "Gd", "Si", "Si", "Si", "Si", "Si", "Si", "Si", "Si", "Si", "Si", "Gd", "Gd", "Gd", "Gd", "Gd", "Gd"], "cartesian_positions_angstrom": [[4.011, 8.126, -16.849], [8.019, 8.056, -14.941], [8.02, 4.042, -14.831], [4.01, 0.024, -14.843], [4.01, 3.961, -14.767], [8.02, 0.302, -14.759], [4.009, 6.236, -13.856], [8.016, 10.095, -13.844], [1.989, 4.042, -12.67], [6.029, 4.042, -12.671], [5.981, -0.01, -12.67], [2.039, -0.01, -12.669], [6.105, 8.017, -12.652], [1.913, 8.017, -12.653], [4.011, 9.981, -11.661], [8.019, 1.999, -11.632], [4.01, 2.031, -11.623], [8.02, 6.026, -11.578], [4.012, 5.983, -11.42], [0.004, 10.042, -11.362], [2.002, 2.007, -10.006], [6.019, 2.008, -10.006], [5.882, 10.019, -9.92], [2.145, 10.02, -9.919], [1.892, 6.006, -9.899], [6.131, 6.009, -9.899], [6.0, 0.016, -8.559], [2.023, 0.016, -8.558], [1.998, 3.982, -8.542], [6.009, 8.019, -8.518], [6.022, 3.983, -8.542], [2.013, 8.018, -8.519], [0.001, 12.021, -7.123], [4.01, 4.007, -7.104], [4.011, 0.015, -7.091], [8.019, 3.995, -7.084], [8.02, 8.032, -7.077], [4.01, 8.006, -7.064], [4.01, 2.011, -5.692], [4.01, 5.999, -5.688], [4.01, 10.029, -5.696], [8.02, 1.987, -5.699], [8.02, 6.011, -5.698], [8.02, 10.034, -5.693], [6.015, 10.024, -4.253], [6.015, 2.005, -4.253], [6.015, 6.015, -4.253], [2.005, 10.024, -4.253], [2.005, 2.005, -4.253], [2.005, 6.015, -4.253], [6.015, 0.0, -2.835], [6.015, 4.01, -2.835], [6.015, 8.019, -2.835], [2.005, 12.029, -2.835], [2.005, 4.01, -2.835], [2.005, 8.019, -2.835], [0.0, 8.019, -1.418], [0.0, 0.0, -1.418], [0.0, 4.01, -1.418], [4.01, 8.019, -1.418], [4.01, 0.0, -1.418], [4.01, 4.01, -1.418], [0.0, 10.024, 0.0], [0.0, 2.005, 0.0], [0.0, 6.015, 0.0], [4.01, 10.024, 0.0], [4.01, 2.005, 0.0], [4.01, 6.015, 0.0], [2.005, 6.015, 1.418], [2.005, 10.024, 1.418], [2.005, 2.005, 1.418], [6.015, 6.015, 1.418], [6.015, 10.024, 1.418], [6.015, 2.005, 1.418], [2.005, 8.019, 2.835], [2.005, 12.029, 2.835], [2.005, 4.01, 2.835], [6.015, 8.019, 2.835], [6.015, 12.029, 2.835], [6.015, 4.01, 2.835], [4.01, 4.01, 4.253], [4.01, 8.019, 4.253], [4.01, 0.0, 4.253], [8.019, 4.01, 4.253], [8.019, 8.019, 4.253], [8.019, 0.0, 4.253], [4.007, 6.007, 5.668], [4.008, 10.026, 5.699], [4.01, 2.009, 5.666], [8.017, 6.014, 5.672], [8.019, 10.026, 5.692], [8.019, 2.005, 5.689], [2.02, 6.095, 7.074], [5.992, 6.093, 7.074], [2.041, 1.929, 7.087], [5.978, 1.926, 7.088], [6.028, 10.019, 7.128], [1.99, 10.019, 7.131], [6.196, 4.011, 8.481], [1.826, 4.012, 8.482], [6.001, 8.011, 8.598], [2.021, 8.011, 8.6], [6.006, 12.029, 8.617], [2.02, 12.031, 8.618], [-0.002, 2.025, 9.754], [8.014, 5.966, 9.837], [0.001, 8.78, 10.069], [0.005, 11.217, 10.099], [4.012, 7.963, 10.189], [4.012, 12.008, 10.207], [5.269, 4.149, 10.668], [2.751, 4.152, 10.667], [2.033, 1.946, 11.956], [5.984, 1.948, 11.95], [2.047, 10.015, 12.104], [5.971, 10.012, 12.107], [6.066, 5.941, 12.178], [1.945, 5.941, 12.176], [0.001, 8.016, 13.045], [4.005, 7.967, 13.082], [-0.002, 11.972, 13.124], [4.008, 12.001, 13.132], [-0.002, 4.004, 13.235], [4.004, 4.019, 13.32], [6.044, 2.051, 14.36], [1.973, 2.041, 14.364], [2.007, 9.892, 14.444], [6.008, 9.87, 14.443], [6.021, 7.62, 15.296], [1.998, 7.653, 15.303], [1.986, 4.171, 15.454], [6.027, 4.197, 15.44], [2.001, 11.987, 15.525], [6.018, 11.977, 15.485], [4.019, 2.003, 16.519], [-0.013, 2.002, 16.545], [4.004, 5.931, 16.674], [0.002, 5.936, 16.687], [4.012, 9.996, 16.62], [-0.008, 9.993, 16.606], [6.011, 7.984, 17.667], [2.003, 7.996, 17.674], [6.01, 0.245, 17.832], [2.006, 0.356, 17.898], [6.012, 3.746, 17.813], [2.006, 3.703, 17.825], [6.015, 10.055, 18.823], [2.001, 10.096, 18.775], [6.012, 5.919, 18.861], [2.007, 5.916, 18.83], [3.99, 7.988, 19.964], [0.018, 7.988, 19.962], [4.026, 11.953, 19.994], [-0.019, 11.953, 19.994], [4.012, 4.007, 20.003], [-0.004, 4.008, 20.003], [6.013, 1.956, 20.857], [2.003, 1.962, 20.813], [6.012, 6.146, 21.21], [2.002, 6.021, 21.175], [6.017, 9.817, 21.183], [2.006, 9.951, 21.115], [6.013, 3.928, 22.22], [2.004, 3.917, 22.253], [6.013, 12.004, 22.233], [2.002, 12.055, 22.226], [4.006, 1.958, 23.305], [0.001, 1.96, 23.304], [4.038, 5.912, 23.392], [-0.032, 5.911, 23.392], [4.035, 10.04, 23.33], [-0.025, 10.039, 23.332]]}, "structure_relaxed_in_r2scan": {"lattice_angstrom": [[8.019, 0.0, 0.0], [0.0, 12.029, 0.0], [-2.006, -0.143, 39.431]], "species": ["Si", "Si", "Si", "Si", "Si", "Si", "Si", "Si", "Gd", "Gd", "Gd", "Gd", "Gd", "Gd", "As", "As", "As", "As", "As", "As", "Ga", "Ga", "Ga", "Ga", "Ga", "Ga", "As", "As", "As", "As", "As", "As", "Ga", "Ga", "Ga", "Ga", "Ga", "Ga", "As", "As", "As", "As", "As", "As", "Ga", "Ga", "Ga", "Ga", "Ga", "Ga", "As", "As", "As", "As", "As", "As", "Ga", "Ga", "Ga", "Ga", "Ga", "Ga", "As", "As", "As", "As", "As", "As", "Ga", "Ga", "Ga", "Ga", "Ga", "Ga", "As", "As", "As", "As", "As", "As", "Ga", "Ga", "Ga", "Ga", "Ga", "Ga", "As", "As", "As", "As", "As", "As", "Ga", "Ga", "Ga", "Ga", "Ga", "Ga", "As", "As", "As", "As", "As", "As", "Gd", "Gd", "Ga", "Ga", "Ga", "Ga", "Ga", "Ga", "As", "As", "As", "As", "As", "As", "Gd", "Gd", "Gd", "Gd", "Gd", "Gd", "Si", "Si", "Si", "Si", "Si", "Si", "Si", "Si", "Si", "Si", "Gd", "Gd", "Gd", "Gd", "Gd", "Gd", "Si", "Si", "Si", "Si", "Si", "Si", "Si", "Si", "Si", "Si", "Gd", "Gd", "Gd", "Gd", "Gd", "Gd", "Si", "Si", "Si", "Si", "Si", "Si", "Si", "Si", "Si", "Si", "Gd", "Gd", "Gd", "Gd", "Gd", "Gd"], "cartesian_positions_angstrom": [[4.01, 8.141, -16.941], [8.02, 8.036, -14.922], [8.018, 4.062, -14.826], [4.009, -0.037, -14.836], [4.009, 3.991, -14.777], [8.019, 0.312, -14.761], [4.01, 6.262, -13.859], [8.017, 10.082, -13.856], [1.998, 4.047, -12.667], [6.02, 4.047, -12.666], [5.985, 0.018, -12.665], [2.033, 0.019, -12.665], [6.113, 8.039, -12.65], [1.907, 8.038, -12.652], [4.01, 9.996, -11.58], [8.019, 2.022, -11.55], [4.009, 2.043, -11.542], [8.02, 6.045, -11.496], [4.011, 5.991, -11.428], [0.001, 10.08, -11.401], [1.999, 2.016, -9.98], [6.02, 2.017, -9.98], [5.892, 10.023, -9.938], [2.129, 10.023, -9.937], [1.917, 6.015, -9.914], [6.103, 6.014, -9.913], [6.0, 0.011, -8.54], [2.02, 0.011, -8.54], [2.002, 4.0, -8.519], [6.006, 8.024, -8.509], [6.018, 4.0, -8.519], [2.014, 8.024, -8.509], [0.0, 12.017, -7.125], [4.01, 4.015, -7.1], [4.01, 0.012, -7.096], [8.02, 4.002, -7.09], [8.02, 8.03, -7.089], [4.01, 8.011, -7.073], [4.01, 2.012, -5.677], [4.01, 6.008, -5.669], [4.01, 10.03, -5.679], [8.02, 1.99, -5.686], [8.02, 6.015, -5.682], [8.02, 10.032, -5.678], [6.015, 10.024, -4.253], [6.015, 2.005, -4.253], [6.015, 6.015, -4.253], [2.005, 10.024, -4.253], [2.005, 2.005, -4.253], [2.005, 6.015, -4.253], [6.015, 0.0, -2.835], [6.015, 4.01, -2.835], [6.015, 8.019, -2.835], [2.005, 12.029, -2.835], [2.005, 4.01, -2.835], [2.005, 8.019, -2.835], [0.0, 8.019, -1.418], [0.0, 0.0, -1.418], [0.0, 4.01, -1.418], [4.01, 8.019, -1.418], [4.01, 0.0, -1.418], [4.01, 4.01, -1.418], [0.0, 10.024, 0.0], [0.0, 2.005, 0.0], [0.0, 6.015, 0.0], [4.01, 10.024, 0.0], [4.01, 2.005, 0.0], [4.01, 6.015, 0.0], [2.005, 6.015, 1.418], [2.005, 10.024, 1.418], [2.005, 2.005, 1.418], [6.015, 6.015, 1.418], [6.015, 10.024, 1.418], [6.015, 2.005, 1.418], [2.005, 8.019, 2.835], [2.005, 12.029, 2.835], [2.005, 4.01, 2.835], [6.015, 8.019, 2.835], [6.015, 12.029, 2.835], [6.015, 4.01, 2.835], [4.01, 4.01, 4.253], [4.01, 8.019, 4.253], [4.01, 0.0, 4.253], [8.019, 4.01, 4.253], [8.019, 8.019, 4.253], [8.019, 0.0, 4.253], [4.009, 6.003, 5.662], [4.01, 10.027, 5.689], [4.01, 2.009, 5.652], [8.019, 6.012, 5.652], [8.02, 10.027, 5.674], [8.019, 2.004, 5.667], [2.016, 6.076, 7.074], [6.002, 6.075, 7.074], [2.035, 1.93, 7.076], [5.984, 1.931, 7.077], [6.03, 10.013, 7.123], [1.989, 10.013, 7.124], [6.185, 3.996, 8.455], [1.834, 3.996, 8.453], [6.02, 8.004, 8.566], [2.001, 8.004, 8.567], [6.018, 12.034, 8.582], [2.002, 12.034, 8.583], [0.001, 2.02, 9.792], [8.019, 5.97, 9.833], [-0.0, 8.796, 10.111], [-0.001, 11.208, 10.128], [4.012, 7.949, 10.166], [4.01, 12.012, 10.189], [5.259, 4.148, 10.65], [2.766, 4.145, 10.645], [2.035, 1.98, 11.986], [5.982, 1.98, 11.992], [2.025, 9.987, 12.063], [5.992, 9.984, 12.061], [6.052, 5.942, 12.137], [1.966, 5.941, 12.128], [-0.0, 7.991, 13.083], [4.006, 7.985, 13.095], [-0.002, 11.985, 13.149], [4.009, 11.988, 13.157], [0.001, 4.0, 13.236], [4.005, 3.99, 13.31], [6.032, 2.06, 14.393], [1.986, 2.062, 14.394], [2.0, 9.91, 14.382], [6.016, 9.903, 14.38], [6.013, 7.728, 15.32], [2.001, 7.743, 15.336], [1.986, 4.189, 15.44], [6.03, 4.182, 15.438], [2.006, 11.991, 15.466], [6.012, 11.983, 15.458], [4.005, 1.991, 16.535], [0.002, 1.986, 16.556], [4.007, 5.952, 16.689], [-0.0, 5.962, 16.685], [4.011, 9.984, 16.6], [-0.005, 9.988, 16.601], [6.016, 7.991, 17.677], [2.003, 7.997, 17.693], [6.013, 0.169, 17.813], [2.003, 0.192, 17.825], [6.017, 3.777, 17.8], [2.0, 3.775, 17.807], [6.012, 10.035, 18.839], [2.001, 10.057, 18.807], [6.015, 5.923, 18.848], [2.0, 5.927, 18.84], [3.985, 7.98, 19.967], [0.02, 7.98, 19.977], [4.013, 11.945, 20.019], [-0.008, 11.942, 20.026], [4.004, 4.018, 20.04], [0.002, 4.02, 20.046], [6.014, 1.957, 20.941], [2.001, 1.958, 20.971], [6.011, 6.072, 21.201], [2.006, 6.0, 21.187], [6.011, 9.86, 21.179], [2.004, 9.965, 21.142], [6.013, 3.923, 22.304], [2.003, 3.925, 22.306], [6.011, 12.006, 22.309], [2.004, 12.012, 22.3], [3.998, 1.952, 23.356], [0.008, 1.951, 23.358], [4.02, 5.938, 23.411], [-0.013, 5.938, 23.41], [4.041, 10.009, 23.35], [-0.036, 10.01, 23.35]]}}, {"contact_face": "(11-20)", "contact_strains_percent": [3.7, -4.1], "area_angstrom2": 96.5, "formula": "As54Ga48Gd30Si39", "electron_barrier_eV": 0.03, "hole_barrier_eV": 1.2, "interface_energy_J_per_m2": -0.24, "rough_electron_barriers_at_the_semiconductors_upper_and_lower_faces_from_the_field_in_its_middle_eV": [0.13, -0.07], "k_mesh": [4, 2, 1], "largest_force_eV_per_angstrom": 0.074, "relaxation_settled": true, "thickest_mixed_layer_angstrom": 0.0, "contact_atoms": 69, "contact_atoms_over_3.6_angstrom_from_the_semiconductors": 50, "structure_from_the_learned_potential": {"lattice_angstrom": [[0.0, 8.019, 0.0], [-12.029, 0.0, 0.0], [4.027, -0.008, 39.005]], "species": ["Si", "Si", "Si", "Si", "Si", "Si", "Si", "Si", "Si", "Gd", "Gd", "Gd", "Gd", "Gd", "Gd", "As", "As", "As", "As", "As", "As", "Ga", "Ga", "Ga", "Ga", "Ga", "Ga", "As", "As", "As", "As", "As", "As", "Ga", "Ga", "Ga", "Ga", "Ga", "Ga", "As", "As", "As", "As", "As", "As", "Ga", "Ga", "Ga", "Ga", "Ga", "Ga", "As", "As", "As", "As", "As", "As", "Ga", "Ga", "Ga", "Ga", "Ga", "Ga", "As", "As", "As", "As", "As", "As", "Ga", "Ga", "Ga", "Ga", "Ga", "Ga", "As", "As", "As", "As", "As", "As", "Ga", "Ga", "Ga", "Ga", "Ga", "Ga", "As", "As", "As", "As", "As", "As", "Ga", "Ga", "Ga", "Ga", "Ga", "Ga", "As", "As", "As", "As", "As", "As", "Ga", "Ga", "Ga", "Ga", "Ga", "Ga", "As", "As", "As", "As", "As", "As", "Gd", "Gd", "Gd", "Gd", "Gd", "Gd", "Si", "Si", "Si", "Si", "Si", "Si", "Si", "Si", "Si", "Si", "Gd", "Gd", "Gd", "Gd", "Gd", "Gd", "Si", "Si", "Si", "Si", "Si", "Si", "Si", "Si", "Si", "Si", "Gd", "Gd", "Gd", "Gd", "Gd", "Gd", "Si", "Si", "Si", "Si", "Si", "Si", "Si", "Si", "Si", "Si", "Gd", "Gd", "Gd", "Gd", "Gd", "Gd"], "cartesian_positions_angstrom": [[-2.037, 2.006, -16.5], [-2.005, 6.016, -14.926], [-9.983, 6.015, -14.817], [-9.98, 2.006, -14.786], [-5.982, 2.004, -14.788], [-6.271, 6.016, -14.745], [-3.517, 2.006, -14.219], [-0.316, 2.006, -14.042], [-4.053, 6.012, -13.856], [-10.081, 4.004, -12.673], [-10.078, 8.026, -12.674], [-2.04, 7.997, -12.705], [-2.041, 4.032, -12.705], [-5.94, 3.974, -12.654], [-5.938, 0.035, -12.652], [-8.031, 2.003, -11.649], [-8.013, 6.014, -11.691], [-12.024, 6.012, -11.616], [-11.998, 2.002, -11.45], [-4.025, 2.003, -11.465], [-4.022, 6.014, -11.365], [-9.992, 6.012, -10.008], [-6.108, 1.999, -9.939], [-9.899, 2.002, -9.93], [-6.216, 6.01, -9.932], [-1.843, 6.01, -9.916], [-2.019, 1.999, -9.921], [-10.007, 7.998, -8.553], [-10.006, 4.025, -8.553], [-6.04, 4.007, -8.537], [-6.041, 8.012, -8.536], [-1.992, 8.011, -8.526], [-1.992, 4.008, -8.527], [-4.02, 8.009, -7.102], [-4.019, 4.015, -7.103], [-12.006, 0.002, -7.094], [-12.006, 4.005, -7.094], [-8.029, 8.014, -7.076], [-8.029, 4.013, -7.077], [-8.021, 6.012, -5.681], [-8.023, 2.003, -5.687], [-4.012, 6.011, -5.694], [-4.012, 2.002, -5.706], [0.005, 6.012, -5.696], [0.007, 2.002, -5.692], [-6.015, 2.005, -4.253], [-6.015, 6.015, -4.253], [-2.005, 2.005, -4.253], [-2.005, 6.015, -4.253], [-10.024, 2.005, -4.253], [-10.024, 6.015, -4.253], [-6.015, 4.01, -2.835], [-6.015, 0.0, -2.835], [-2.005, 4.01, -2.835], [-2.005, 0.0, -2.835], [-10.024, 4.01, -2.835], [-10.024, 0.0, -2.835], [-4.01, 0.0, -1.418], [-4.01, 4.01, -1.418], [0.0, 0.0, -1.418], [0.0, 4.01, -1.418], [-8.019, 0.0, -1.418], [-8.019, 4.01, -1.418], [-4.01, 2.005, 0.0], [-4.01, 6.015, 0.0], [0.0, 2.005, 0.0], [0.0, 6.015, 0.0], [-8.019, 2.005, 0.0], [-8.019, 6.015, 0.0], [-2.005, 6.015, 1.418], [-2.005, 2.005, 1.418], [-10.024, 6.015, 1.418], [-10.024, 2.005, 1.418], [-6.015, 6.015, 1.418], [-6.015, 2.005, 1.418], [-2.005, 0.0, 2.835], [-2.005, 4.01, 2.835], [-10.024, 0.0, 2.835], [-10.024, 4.01, 2.835], [-6.015, 0.0, 2.835], [-6.015, 4.01, 2.835], [0.0, 4.01, 4.253], [0.0, 0.0, 4.253], [-8.019, 4.01, 4.253], [-8.019, 0.0, 4.253], [-4.01, 4.01, 4.253], [-4.01, 0.0, 4.253], [0.006, 6.014, 5.687], [0.018, 2.004, 5.694], [-8.039, 6.014, 5.694], [-8.027, 2.005, 5.688], [-3.998, 6.014, 5.692], [-4.02, 2.005, 5.693], [-6.021, 6.018, 7.065], [-2.0, 2.007, 7.068], [-1.985, 6.016, 7.095], [-6.036, 2.008, 7.094], [-10.042, 6.015, 7.118], [-10.009, 2.005, 7.12], [-6.045, 4.026, 8.524], [-1.974, 0.014, 8.527], [-1.973, 3.998, 8.528], [-6.045, 8.008, 8.526], [-10.024, 8.018, 8.579], [-10.025, 4.01, 8.578], [-4.011, 4.02, 9.861], [-4.01, 0.006, 9.861], [-0.005, 0.126, 9.984], [-0.004, 3.891, 9.985], [-8.014, 4.134, 9.98], [-8.014, 7.901, 9.982], [-4.019, 2.014, 11.459], [-4.001, 6.022, 11.463], [-0.016, 6.017, 11.46], [-8.001, 2.006, 11.454], [-0.013, 2.005, 11.712], [-8.013, 6.014, 11.711], [-10.027, 4.005, 12.806], [-10.026, 8.014, 12.81], [-2.032, -0.026, 12.854], [-6.0, 8.033, 12.852], [-2.032, 4.024, 12.857], [-6.0, 3.984, 12.854], [-12.003, 6.007, 13.989], [-4.055, 6.003, 14.009], [-3.989, 1.993, 13.997], [-8.052, 1.997, 13.985], [-10.263, 2.001, 14.953], [-9.782, 6.009, 14.949], [-1.853, 1.999, 15.04], [-6.201, 6.01, 15.038], [-2.012, 6.007, 15.181], [-6.015, 1.998, 15.186], [-4.02, 4.002, 16.181], [-4.019, 8.011, 16.181], [-0.021, 4.013, 16.22], [-0.021, 8.003, 16.221], [-8.011, 3.984, 16.226], [-8.011, 8.031, 16.227], [-10.056, 6.006, 17.308], [-10.004, 1.997, 17.314], [-2.403, 6.006, 17.57], [-2.234, 1.997, 17.422], [-5.81, 6.004, 17.419], [-5.635, 1.995, 17.582], [-7.975, 6.007, 18.446], [-7.91, 1.998, 18.436], [-12.155, 6.009, 18.422], [-12.086, 1.999, 18.44], [-10.029, 3.991, 19.593], [-10.03, 8.022, 19.59], [-6.065, 4.021, 19.628], [-6.065, 7.993, 19.629], [-1.968, 3.986, 19.623], [-1.969, 8.028, 19.623], [-4.007, 6.006, 20.422], [-4.031, 1.998, 20.454], [-8.159, 6.006, 20.798], [-8.137, 1.995, 20.795], [-11.908, 6.004, 20.763], [-11.927, 1.992, 20.799], [-2.07, 6.008, 21.842], [-2.057, 1.999, 21.857], [-5.959, 6.008, 21.85], [-5.998, 2.0, 21.857], [-4.018, 3.999, 22.92], [-4.02, 8.017, 22.919], [-0.071, 4.071, 22.951], [-0.07, 7.941, 22.954], [-7.965, 4.053, 22.974], [-7.964, 7.963, 22.975]]}, "structure_relaxed_in_r2scan": {"lattice_angstrom": [[0.0, 8.019, 0.0], [-12.029, 0.0, 0.0], [3.997, -0.009, 39.049]], "species": ["Si", "Si", "Si", "Si", "Si", "Si", "Si", "Si", "Si", "Gd", "Gd", "Gd", "Gd", "Gd", "Gd", "As", "As", "As", "As", "As", "As", "Ga", "Ga", "Ga", "Ga", "Ga", "Ga", "As", "As", "As", "As", "As", "As", "Ga", "Ga", "Ga", "Ga", "Ga", "Ga", "As", "As", "As", "As", "As", "As", "Ga", "Ga", "Ga", "Ga", "Ga", "Ga", "As", "As", "As", "As", "As", "As", "Ga", "Ga", "Ga", "Ga", "Ga", "Ga", "As", "As", "As", "As", "As", "As", "Ga", "Ga", "Ga", "Ga", "Ga", "Ga", "As", "As", "As", "As", "As", "As", "Ga", "Ga", "Ga", "Ga", "Ga", "Ga", "As", "As", "As", "As", "As", "As", "Ga", "Ga", "Ga", "Ga", "Ga", "Ga", "As", "As", "As", "As", "As", "As", "Ga", "Ga", "Ga", "Ga", "Ga", "Ga", "As", "As", "As", "As", "As", "As", "Gd", "Gd", "Gd", "Gd", "Gd", "Gd", "Si", "Si", "Si", "Si", "Si", "Si", "Si", "Si", "Si", "Si", "Gd", "Gd", "Gd", "Gd", "Gd", "Gd", "Si", "Si", "Si", "Si", "Si", "Si", "Si", "Si", "Si", "Si", "Gd", "Gd", "Gd", "Gd", "Gd", "Gd", "Si", "Si", "Si", "Si", "Si", "Si", "Si", "Si", "Si", "Si", "Gd", "Gd", "Gd", "Gd", "Gd", "Gd"], "cartesian_positions_angstrom": [[-2.029, 2.006, -16.717], [-1.958, 6.016, -14.873], [-10.002, 6.015, -14.771], [-9.945, 2.006, -14.758], [-5.93, 2.006, -14.761], [-6.233, 6.015, -14.726], [-3.401, 2.006, -14.216], [-0.235, 2.006, -13.96], [-4.023, 6.015, -13.84], [-10.095, 3.991, -12.64], [-10.095, 8.04, -12.64], [-2.021, 7.994, -12.664], [-2.02, 4.036, -12.664], [-5.939, 3.994, -12.632], [-5.939, 0.018, -12.632], [-8.023, 2.006, -11.582], [-8.043, 6.015, -11.606], [-11.997, 6.016, -11.533], [-12.002, 2.006, -11.415], [-4.04, 2.006, -11.483], [-4.046, 6.015, -11.36], [-9.998, 6.015, -9.975], [-6.105, 2.005, -9.941], [-9.89, 2.005, -9.929], [-6.214, 6.015, -9.934], [-1.872, 6.015, -9.94], [-2.05, 2.005, -9.961], [-10.012, 8.01, -8.525], [-10.012, 4.02, -8.525], [-6.043, 4.011, -8.519], [-6.043, 8.019, -8.519], [-2.007, 8.023, -8.529], [-2.007, 4.007, -8.529], [-4.021, 8.012, -7.11], [-4.021, 4.018, -7.11], [-12.024, 0.009, -7.106], [-12.024, 4.001, -7.106], [-8.031, 8.016, -7.078], [-8.031, 4.014, -7.078], [-8.02, 6.015, -5.661], [-8.022, 2.005, -5.669], [-4.013, 6.015, -5.68], [-4.012, 2.005, -5.69], [-0.0, 6.015, -5.688], [0.003, 2.005, -5.676], [-6.015, 2.005, -4.253], [-6.015, 6.015, -4.253], [-2.005, 2.005, -4.253], [-2.005, 6.015, -4.253], [-10.024, 2.005, -4.253], [-10.024, 6.015, -4.253], [-6.015, 4.01, -2.835], [-6.015, 0.0, -2.835], [-2.005, 4.01, -2.835], [-2.005, 0.0, -2.835], [-10.024, 4.01, -2.835], [-10.024, 0.0, -2.835], [-4.01, 0.0, -1.418], [-4.01, 4.01, -1.418], [0.0, 0.0, -1.418], [0.0, 4.01, -1.418], [-8.019, 0.0, -1.418], [-8.019, 4.01, -1.418], [-4.01, 2.005, 0.0], [-4.01, 6.015, 0.0], [0.0, 2.005, 0.0], [0.0, 6.015, 0.0], [-8.019, 2.005, 0.0], [-8.019, 6.015, 0.0], [-2.005, 6.015, 1.418], [-2.005, 2.005, 1.418], [-10.024, 6.015, 1.418], [-10.024, 2.005, 1.418], [-6.015, 6.015, 1.418], [-6.015, 2.005, 1.418], [-2.005, 0.0, 2.835], [-2.005, 4.01, 2.835], [-10.024, 0.0, 2.835], [-10.024, 4.01, 2.835], [-6.015, 0.0, 2.835], [-6.015, 4.01, 2.835], [0.0, 4.01, 4.253], [0.0, 0.0, 4.253], [-8.019, 4.01, 4.253], [-8.019, 0.0, 4.253], [-4.01, 4.01, 4.253], [-4.01, 0.0, 4.253], [-0.005, 6.015, 5.661], [0.021, 2.005, 5.672], [-8.037, 6.014, 5.673], [-8.013, 2.005, 5.663], [-3.994, 6.014, 5.68], [-4.023, 2.005, 5.68], [-6.018, 6.015, 7.07], [-1.996, 2.005, 7.068], [-1.982, 6.015, 7.11], [-6.034, 2.005, 7.111], [-10.051, 6.014, 7.095], [-9.998, 2.004, 7.098], [-6.044, 4.029, 8.509], [-1.97, 0.021, 8.508], [-1.97, 3.99, 8.509], [-6.044, 8.0, 8.509], [-10.024, 8.017, 8.519], [-10.025, 4.01, 8.519], [-4.007, 4.012, 9.864], [-4.006, -0.002, 9.863], [0.018, 0.101, 9.971], [0.018, 3.904, 9.972], [-8.035, 4.108, 9.966], [-8.034, 7.917, 9.966], [-4.029, 2.005, 11.405], [-3.993, 6.015, 11.404], [-0.005, 6.012, 11.41], [-8.019, 2.002, 11.394], [-0.02, 2.001, 11.618], [-8.002, 6.011, 11.614], [-10.02, 3.997, 12.818], [-10.02, 8.018, 12.818], [-2.05, -0.029, 12.838], [-5.979, 8.034, 12.845], [-2.051, 4.024, 12.837], [-5.98, 3.98, 12.845], [-12.025, 6.007, 13.922], [-4.05, 6.005, 14.02], [-3.989, 1.995, 14.005], [-8.012, 1.997, 13.919], [-10.193, 1.997, 14.987], [-9.822, 6.007, 14.976], [-1.852, 1.997, 15.04], [-6.186, 6.006, 15.05], [-2.008, 6.006, 15.15], [-6.019, 1.996, 15.16], [-4.015, 3.999, 16.163], [-4.015, 8.012, 16.163], [-0.012, 4.029, 16.227], [-0.012, 7.984, 16.227], [-8.009, 3.967, 16.242], [-8.008, 8.045, 16.242], [-10.024, 6.006, 17.325], [-10.024, 1.997, 17.35], [-2.267, 6.006, 17.519], [-2.208, 1.996, 17.42], [-5.821, 6.006, 17.431], [-5.756, 1.996, 17.54], [-7.969, 6.006, 18.464], [-7.954, 1.996, 18.466], [-12.101, 6.006, 18.45], [-12.091, 1.996, 18.444], [-10.029, 3.978, 19.637], [-10.029, 8.034, 19.637], [-6.068, 4.005, 19.675], [-6.068, 8.007, 19.675], [-1.97, 3.995, 19.655], [-1.97, 8.017, 19.655], [-4.024, 6.006, 20.575], [-4.013, 1.996, 20.609], [-8.119, 6.006, 20.824], [-8.084, 1.996, 20.82], [-11.939, 6.006, 20.789], [-11.993, 1.996, 20.804], [-2.07, 6.006, 21.928], [-2.043, 1.996, 21.94], [-5.987, 6.006, 21.958], [-5.993, 1.996, 21.939], [-4.02, 3.988, 23.001], [-4.02, 8.024, 23.001], [-0.058, 4.068, 23.012], [-0.057, 7.944, 23.012], [-7.998, 4.019, 23.036], [-7.998, 7.994, 23.036]]}}, {"contact_face": "(11-21)", "contact_strains_percent": [5.8, -2.2], "area_angstrom2": 64.3, "formula": "As36Ga32Gd21Si25", "electron_barrier_eV": 0.3, "hole_barrier_eV": 0.92, "interface_energy_J_per_m2": 0.04, "rough_electron_barriers_at_the_semiconductors_upper_and_lower_faces_from_the_field_in_its_middle_eV": [0.49, 0.12], "k_mesh": [4, 4, 1], "largest_force_eV_per_angstrom": 0.086, "relaxation_settled": true, "thickest_mixed_layer_angstrom": 1.6, "contact_atoms": 46, "contact_atoms_over_3.6_angstrom_from_the_semiconductors": 32, "structure_from_the_learned_potential": {"lattice_angstrom": [[8.019, 0.0, 0.0], [0.0, 8.019, 0.0], [-1.55, -3.309, 39.838]], "species": ["Si", "Si", "Gd", "Gd", "Gd", "Si", "Si", "Si", "Si", "Gd", "Gd", "Gd", "Gd", "As", "As", "As", "As", "Ga", "Ga", "Ga", "Ga", "As", "As", "As", "As", "Ga", "Ga", "Ga", "Ga", "As", "As", "As", "As", "Ga", "Ga", "Ga", "Ga", "As", "As", "As", "As", "Ga", "Ga", "Ga", "Ga", "As", "As", "As", "As", "Ga", "Ga", "Ga", "Ga", "As", "As", "As", "As", "Ga", "Ga", "Ga", "Ga", "As", "As", "As", "As", "Ga", "Ga", "Ga", "Ga", "As", "As", "As", "As", "Ga", "Ga", "Ga", "Ga", "Gd", "Gd", "As", "As", "As", "As", "Si", "Gd", "Gd", "Gd", "Si", "Si", "Si", "Si", "Si", "Gd", "Gd", "Gd", "Si", "Si", "Si", "Si", "Si", "Gd", "Gd", "Gd", "Si", "Si", "Si", "Si", "Si", "Gd", "Gd", "Gd", "Si", "Si", "Si"], "cartesian_positions_angstrom": [[5.42, 5.648, -16.124], [7.621, 3.27, -15.919], [4.577, 2.688, -15.753], [2.035, 5.364, -15.77], [7.469, 0.182, -15.72], [4.523, 7.694, -15.12], [1.675, 2.361, -15.038], [4.363, 5.503, -13.97], [0.192, 6.177, -13.719], [6.58, 3.875, -13.093], [2.266, 0.046, -13.061], [2.219, 3.996, -12.535], [5.985, 7.757, -12.522], [4.213, 2.008, -11.801], [0.112, 1.837, -11.692], [3.865, 6.055, -11.352], [0.013, 5.846, -11.351], [6.122, 1.984, -10.08], [2.085, 1.966, -10.065], [5.882, 5.938, -9.871], [2.016, 6.1, -9.768], [6.015, 0.009, -8.579], [2.008, 3.968, -8.564], [6.025, 3.915, -8.552], [1.991, 0.101, -8.469], [0.012, 3.991, -7.106], [4.004, 3.98, -7.106], [4.029, 0.013, -7.09], [7.984, 0.024, -7.08], [4.015, 6.002, -5.71], [4.016, 2.001, -5.678], [8.022, 6.01, -5.708], [8.009, 2.013, -5.676], [6.015, 2.005, -4.253], [6.015, 6.015, -4.253], [2.005, 2.005, -4.253], [2.005, 6.015, -4.253], [6.015, 4.01, -2.835], [6.015, 0.0, -2.835], [2.005, 4.01, -2.835], [2.005, 0.0, -2.835], [0.0, 0.0, -1.418], [0.0, 4.01, -1.418], [4.01, 0.0, -1.418], [4.01, 4.01, -1.418], [0.0, 2.005, 0.0], [0.0, 6.015, 0.0], [4.01, 2.005, 0.0], [4.01, 6.015, 0.0], [2.005, 6.015, 1.418], [2.005, 2.005, 1.418], [6.015, 6.015, 1.418], [6.015, 2.005, 1.418], [2.005, 0.0, 2.835], [2.005, 4.01, 2.835], [6.015, 0.0, 2.835], [6.015, 4.01, 2.835], [4.01, 4.01, 4.253], [4.01, 0.0, 4.253], [8.019, 4.01, 4.253], [8.019, 0.0, 4.253], [3.977, 6.024, 5.699], [3.962, 2.002, 5.671], [8.07, 6.016, 5.687], [8.051, 1.994, 5.665], [6.009, 2.058, 6.977], [6.034, 6.045, 7.014], [1.995, 1.996, 7.164], [2.005, 6.023, 7.207], [5.994, 0.068, 8.415], [6.026, 4.039, 8.49], [2.037, 3.977, 8.602], [1.997, 8.022, 8.737], [4.064, 3.14, 9.782], [7.914, 0.907, 9.784], [0.001, 3.376, 9.842], [4.132, 0.647, 10.141], [5.965, 6.237, 10.648], [2.076, 6.986, 11.658], [3.876, 4.665, 11.702], [7.261, 0.318, 12.06], [7.924, 4.484, 12.091], [2.41, 1.609, 12.258], [5.654, 4.107, 13.29], [4.902, 1.039, 13.542], [2.194, 3.783, 13.912], [7.487, 6.514, 14.084], [4.516, 6.12, 14.154], [1.613, 0.747, 14.31], [0.11, 4.363, 15.93], [3.222, 1.602, 16.034], [5.407, 7.47, 16.076], [2.435, 6.662, 16.288], [5.133, 4.128, 16.365], [7.936, 1.369, 16.526], [7.397, 6.374, 16.966], [2.145, 3.619, 16.894], [5.62, 1.841, 18.288], [0.823, 7.208, 18.752], [2.977, 5.017, 18.696], [0.016, 4.261, 18.949], [5.414, 6.93, 19.036], [2.697, 1.666, 19.01], [4.983, 3.883, 19.41], [7.664, 1.186, 19.434], [3.102, 7.369, 20.832], [6.294, 4.784, 21.263], [0.518, 2.546, 21.239], [5.579, 1.771, 21.485], [3.007, 4.471, 21.629], [0.192, 7.236, 21.691], [2.515, 1.407, 21.959], [5.15, 6.793, 21.997], [0.891, 5.076, 23.68]]}, "structure_relaxed_in_r2scan": {"lattice_angstrom": [[8.019, 0.0, 0.0], [0.0, 8.019, 0.0], [-1.534, -3.259, 39.959]], "species": ["Si", "Si", "Gd", "Gd", "Gd", "Si", "Si", "Si", "Si", "Gd", "Gd", "Gd", "Gd", "As", "As", "As", "As", "Ga", "Ga", "Ga", "Ga", "As", "As", "As", "As", "Ga", "Ga", "Ga", "Ga", "As", "As", "As", "As", "Ga", "Ga", "Ga", "Ga", "As", "As", "As", "As", "Ga", "Ga", "Ga", "Ga", "As", "As", "As", "As", "Ga", "Ga", "Ga", "Ga", "As", "As", "As", "As", "Ga", "Ga", "Ga", "Ga", "As", "As", "As", "As", "Ga", "Ga", "Ga", "Ga", "As", "As", "As", "As", "Ga", "Ga", "Ga", "Ga", "Gd", "Gd", "As", "As", "As", "As", "Si", "Gd", "Gd", "Gd", "Si", "Si", "Si", "Si", "Si", "Gd", "Gd", "Gd", "Si", "Si", "Si", "Si", "Si", "Gd", "Gd", "Gd", "Si", "Si", "Si", "Si", "Si", "Gd", "Gd", "Gd", "Si", "Si", "Si"], "cartesian_positions_angstrom": [[5.337, 5.648, -16.169], [7.695, 3.169, -15.991], [4.605, 2.645, -15.837], [2.038, 5.314, -15.787], [7.476, 0.151, -15.769], [4.512, 7.668, -15.075], [1.698, 2.333, -15.028], [4.381, 5.465, -13.956], [0.208, 6.204, -13.709], [6.696, 3.86, -13.269], [2.28, 0.037, -13.075], [2.232, 4.02, -12.508], [6.025, 7.798, -12.501], [4.17, 2.017, -11.639], [0.097, 1.838, -11.582], [3.876, 6.091, -11.331], [-0.01, 5.804, -11.348], [6.118, 2.009, -10.04], [2.099, 1.942, -10.038], [5.891, 5.94, -9.887], [1.978, 6.113, -9.802], [6.012, 0.005, -8.557], [2.005, 3.978, -8.565], [6.016, 3.943, -8.522], [1.986, 0.086, -8.446], [0.016, 3.997, -7.112], [3.992, 3.983, -7.109], [4.031, 0.007, -7.091], [7.978, 0.028, -7.077], [4.012, 6.003, -5.694], [4.012, 2.001, -5.667], [8.022, 6.014, -5.693], [8.009, 2.019, -5.663], [6.015, 2.005, -4.253], [6.015, 6.015, -4.253], [2.005, 2.005, -4.253], [2.005, 6.015, -4.253], [6.015, 4.01, -2.835], [6.015, 0.0, -2.835], [2.005, 4.01, -2.835], [2.005, 0.0, -2.835], [0.0, 0.0, -1.418], [0.0, 4.01, -1.418], [4.01, 0.0, -1.418], [4.01, 4.01, -1.418], [0.0, 2.005, 0.0], [0.0, 6.015, 0.0], [4.01, 2.005, 0.0], [4.01, 6.015, 0.0], [2.005, 6.015, 1.418], [2.005, 2.005, 1.418], [6.015, 6.015, 1.418], [6.015, 2.005, 1.418], [2.005, 0.0, 2.835], [2.005, 4.01, 2.835], [6.015, 0.0, 2.835], [6.015, 4.01, 2.835], [4.01, 4.01, 4.253], [4.01, 0.0, 4.253], [8.019, 4.01, 4.253], [8.019, 0.0, 4.253], [3.985, 6.023, 5.681], [3.966, 2.006, 5.653], [8.077, 6.016, 5.683], [8.049, 1.998, 5.646], [6.01, 2.053, 6.973], [6.035, 6.035, 7.019], [1.991, 1.993, 7.139], [2.025, 6.03, 7.209], [5.999, 0.058, 8.391], [6.009, 4.026, 8.47], [2.033, 3.976, 8.57], [2.05, 8.04, 8.698], [4.05, 3.121, 9.78], [7.933, 0.894, 9.749], [-0.007, 3.356, 9.827], [4.177, 0.642, 10.172], [5.966, 6.214, 10.685], [2.061, 6.966, 11.695], [3.87, 4.636, 11.693], [7.305, 0.325, 12.025], [7.927, 4.462, 12.079], [2.391, 1.608, 12.279], [5.663, 4.075, 13.276], [4.906, 1.005, 13.47], [2.208, 3.786, 13.937], [7.469, 6.53, 14.101], [4.499, 6.1, 14.109], [1.557, 0.719, 14.284], [0.114, 4.378, 15.924], [3.172, 1.596, 15.993], [5.409, 7.403, 16.067], [2.397, 6.625, 16.327], [5.105, 4.15, 16.42], [7.954, 1.336, 16.582], [7.39, 6.367, 16.971], [2.122, 3.601, 16.9], [5.658, 1.875, 18.34], [0.755, 7.21, 18.784], [2.993, 4.936, 18.706], [-0.019, 4.216, 18.973], [5.454, 6.917, 19.102], [2.707, 1.694, 19.063], [4.976, 3.86, 19.476], [7.656, 1.173, 19.486], [3.151, 7.43, 20.918], [6.236, 4.799, 21.315], [0.523, 2.481, 21.292], [5.553, 1.752, 21.549], [3.031, 4.477, 21.698], [0.21, 7.261, 21.772], [2.507, 1.42, 22.037], [5.162, 6.788, 22.08], [0.925, 5.098, 23.807]]}}], "notes_on_the_results": {"notes": ["in cells 1, 2 and 3 the two interfaces together are rich in the semiconductor's anions, as the search could choose among a face's endings and add atoms; a real contact with fewer to draw on could have another barrier", "at electron barriers under 0.23 eV the Fermi level is inside r²SCAN's own conduction band, whose electrons may hold the barrier up", "in 2 of its 3 cells the two crystals have mixed, so the interface isn't abrupt: the barrier there is that of the mixed layer found, and not of the contact's own crystal and face, and the interface energy includes the heat of that reaction, as far as this thin cell and short search let it go", "the search could add or remove atoms at the chemical potentials given, as if from a reservoir, and the interface energy includes what that gained; had the two crystals been their only source, with pure elements left over, the same cells would give 0.70 J/m², or less if those elements reacted in turn", "the calculated gap is 0.2 to 0.4 eV narrower than the measured one"]}, "run_times": ["structure search with the learned potential PET-MAD, 3 runs (114 to 172 atoms): 562 to 774 s each on 16 vCPUs (AMD EPYC).", "r²SCAN relaxation in our DFT code, 3 runs (114 to 172 atoms): 417 to 3,399 s each on 16 vCPUs (AMD EPYC, Intel Xeon).", "r²SCAN single point in our DFT code, 2 runs (171 to 172 atoms): 270 to 423 s each on 60 vCPUs (AMD EPYC, Intel Xeon).", "r²SCAN single point in our DFT code (114 atoms): 563 s on 16 vCPUs (AMD EPYC)."]}